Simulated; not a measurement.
{"formula": "SrCu2P4", "space_group": "I4/mmm", "property": "orbital make-up of the electronic states", "method": {"name": "r²SCAN, with Löwdin's projections of the states", "program": "our DFT code", "known_error": "In our tests on 61 crystals, our DFT code and VASP agreed within 0.05 eV on a centre and 1 point on a share nine times in ten, but another choice of orbitals often changes a share by 10 to 60% of itself, and typically moves a centre by 0.1 eV, or by 0.3 for an early metal's d and 0.7 for a metal's p."}, "notes": ["Our DFT code projects the states on free atoms' orbitals, made orthogonal by Löwdin's method, and our own script averages over energy, so counts and shares are approximate.", "A shell's centre is the mean energy of the middle 80% of its filled states, over all its element's atoms, and its marks are the means around their 10% and 90% points. Its count includes its share of the bonds, so a formally empty shell has one too.", "Energies are from the Fermi level, and states are counted down to −12 eV, or −17 for P 3p. A shell may have gaps between its marks, so its centre is a mean and needn't be a level. Weight in a distant band can pull a mark far out, and the centre too.", "Densities of states are of both spins, and are converged to about 5%, except beside narrow peaks and in dips. Those at the Fermi level are averaged over about 0.1 eV, so beside a steep edge they take in its tail.", "The rest of the states lies in shells that aren't named, such as most elements' outer s, or in no orbital, as between the atoms. Most metals' empty p shells aren't projected on, so their neighbours' counts and shares take in part of that weight.", "The empty d shell of Sr is projected on for the shares, and not for the counts.", "The d shell of Sr is wide enough to take in part of the neighbours' states, so its weight at the Fermi level can be too high."], "structure": {"cell": {"a": 6.69, "c": 5.763}, "sites": [["Sr", "2a", 0, 0, 0], ["Cu", "4d", 0, 0.5, 0.25], ["P", "8j", 0.2647, 0.5, 0]], "relaxed_in": "r²SCAN", "starting_structure": "a calculated one from the Alexandria database"}, "values": {"filled_shells": {"Cu 3d": {"electrons_per_atom": 9.7, "centre_eV": -4.29, "lower_mark_eV": -5.6, "upper_mark_eV": -2.8}, "P 3p": {"electrons_per_atom": 3.9, "centre_eV": -5.07, "lower_mark_eV": -9.5, "upper_mark_eV": -1.7}}, "states_at_the_fermi_level_per_eV_per_atom": 0.25, "mean_states_per_eV_per_atom_in_ranges_from_the_fermi_level": {"−1.5 to 0 eV": 0.18, "−0.3 to 0 eV": 0.19, "0 to 0.3 eV": 0.44, "0 to 1.5 eV": 0.39}, "shares_at_the_fermi_level_percent": {"P 3p": 46, "Cu 3d": 11, "Sr 4d": 9, "the rest": 34}, "states_at_the_fermi_level_per_eV_per_atom_of_its_element": {"Sr 4d": 0.15, "Cu 3d": 0.097, "P 3p": 0.21}}, "ground_state": {"method": "r²SCAN", "program": "our DFT code", "energy_above_hull_meV_per_atom": 85, "magnetic_order": "none"}, "notes_on_the_results": {"notes": ["Within 1.5 eV of the Fermi level the density of states, per eV and atom and averaged over about 0.1 eV, is highest (0.69) at +0.75 eV. It stays above half of that from +0.12 to +1.03 eV. Within 1.5 eV of the Fermi level it is lowest (0.084) at +1.30 eV.", "The remaining notes are on the crystal's structure and ground state.", "The crystal lies 85 meV per atom above another structure of this formula, one built by analogy with a form of BaCu₂P₄, in space group Fddd."]}, "run_times": {"this_property": ["Our DFT code, r²SCAN single point with density of states, 2 runs (7 atoms, 8×8×8 k-mesh, 15×15×15 k-mesh for the density of states): 15 to 16 s each on 16 vCPUs (Intel Xeon).", "Of these, the runs added for the analysis of the shells (methods run: r²SCAN) used 4.3 vCPU-minutes.", "Of these, the runs added for the analysis of the Fermi level (methods run: r²SCAN) used 4.0 vCPU-minutes.", "A calculation may also rest on runs that weren't added for it."]}}